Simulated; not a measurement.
{"formula": "BaSeS3", "space_group": "Pnma", "property": "infrared spectrum", "method": {"name": "r²SCAN+rVV10, from the harmonic vibrations at Γ and the Born charges, with the response to a field in r²SCAN", "program": "dft", "known_error": "In our tests of r²SCAN on 200 measured infrared and Raman lines of 41 crystals, half of the frequencies were within 1.6% and nine in ten within 7%, soft ones worst, but no intensity was compared with a measurement."}, "notes": ["By symmetry, the optical modes are 9Ag + 6B1g + 9B2g + 6B3g, seen in Raman spectra alone; 8B1u + 5B2u + 8B3u, seen in infrared spectra alone; and 6Au, seen in neither.", "Only a few kinds of bond are examined in naming a mode's motion, so it may also stretch others.", "The lines are at their harmonic, transverse frequencies. Stability away from Γ wasn't calculated. Intensities are areas, averaged over directions and for a mole of the formula as it's written. A relative one has the largest as 100, and is null where symmetry forbids the line. Brackets give the direction of the field that is absorbed. Only the main shares of the kinetic energy are given.", "The remaining notes are on the crystal's structure and ground state.", "The gap in r²SCAN+rVV10 is typically 20 to 30% too narrow, by our tests."], "caution": "Some of these results are doubtful; see the notes after them.", "values": {"infrared_active_lines": 21, "strongest_line_cm-1": 352, "its_intensity_km_per_mol": 326, "total_intensity_km_per_mol": 1186, "highest_polar_longitudinal_frequency_cm-1": 388, "lines": [{"frequency_cm-1": 54, "symmetry": "Au", "relative_intensity": null, "raman_active": false, "kinetic_energy": "Ba 79%, S 18%"}, {"frequency_cm-1": 55, "symmetry": "Ag", "relative_intensity": null, "raman_active": true, "kinetic_energy": "Ba 71%, S 16%"}, {"frequency_cm-1": 55, "symmetry": "B1g", "relative_intensity": null, "raman_active": true, "kinetic_energy": "Ba 48%, Se 30%, S 22%"}, {"frequency_cm-1": 61, "symmetry": "B3g", "relative_intensity": null, "raman_active": true, "kinetic_energy": "Ba 90%"}, {"frequency_cm-1": 63, "symmetry": "B1u (∥ c)", "relative_intensity": 0, "raman_active": false, "kinetic_energy": "Ba 90%"}, {"frequency_cm-1": 67, "symmetry": "Ag", "relative_intensity": null, "raman_active": true, "kinetic_energy": "Ba 58%, S 26%, Se 16%"}, {"frequency_cm-1": 73, "symmetry": "B2u (∥ b)", "relative_intensity": 17, "raman_active": false, "kinetic_energy": "S 45%, Ba 36%, Se 19%"}, {"frequency_cm-1": 73, "symmetry": "B2g", "relative_intensity": null, "raman_active": true, "kinetic_energy": "Ba 87%"}, {"frequency_cm-1": 79, "symmetry": "B3g", "relative_intensity": null, "raman_active": true, "kinetic_energy": "S 53%, Se 46%", "motion": "shifts SeS₃ groups"}, {"frequency_cm-1": 82, "symmetry": "Ag", "relative_intensity": null, "raman_active": true, "kinetic_energy": "Se 41%, Ba 32%, S 27%", "motion": "shifts SeS₃ groups"}, {"frequency_cm-1": 84, "symmetry": "B2g", "relative_intensity": null, "raman_active": true, "kinetic_energy": "Ba 97%"}, {"frequency_cm-1": 87, "symmetry": "B3u (∥ a)", "relative_intensity": 8, "raman_active": false, "kinetic_energy": "Ba 60%, Se 28%"}, {"frequency_cm-1": 88, "symmetry": "Au", "relative_intensity": null, "raman_active": false, "kinetic_energy": "S 45%, Se 43%", "motion": "shifts SeS₃ groups"}, {"frequency_cm-1": 89, "symmetry": "B1g", "relative_intensity": null, "raman_active": true, "kinetic_energy": "Ba 51%, S 25%, Se 24%"}, {"frequency_cm-1": 92, "symmetry": "Ag", "relative_intensity": null, "raman_active": true, "kinetic_energy": "Se 47%, S 28%, Ba 25%"}, {"frequency_cm-1": 92, "symmetry": "B1u (∥ c)", "relative_intensity": 17, "raman_active": false, "kinetic_energy": "Ba 47%, Se 32%, S 20%"}, {"frequency_cm-1": 96, "symmetry": "B2g", "relative_intensity": null, "raman_active": true, "kinetic_energy": "Se 61%, S 38%", "motion": "shifts SeS₃ groups"}, {"frequency_cm-1": 97, "symmetry": "B3u (∥ a)", "relative_intensity": 3, "raman_active": false, "kinetic_energy": "Ba 72%"}, {"frequency_cm-1": 105, "symmetry": "B3g", "relative_intensity": null, "raman_active": true, "kinetic_energy": "S 82%", "motion": "turns SeS₃ groups"}, {"frequency_cm-1": 107, "symmetry": "Au", "relative_intensity": null, "raman_active": false, "kinetic_energy": "S 88%", "motion": "turns SeS₃ groups"}, {"frequency_cm-1": 109, "symmetry": "B3u (∥ a)", "relative_intensity": 0, "raman_active": false, "kinetic_energy": "Se 53%, S 37%", "motion": "shifts SeS₃ groups"}, {"frequency_cm-1": 109, "symmetry": "B2u (∥ b)", "relative_intensity": 6, "raman_active": false, "kinetic_energy": "S 76%", "motion": "turns SeS₃ groups"}, {"frequency_cm-1": 124, "symmetry": "Au", "relative_intensity": null, "raman_active": false, "kinetic_energy": "S 91%", "motion": "turns SeS₃ groups"}, {"frequency_cm-1": 125, "symmetry": "B2g", "relative_intensity": null, "raman_active": true, "kinetic_energy": "Se 48%, S 40%", "motion": "shifts SeS₃ groups"}, {"frequency_cm-1": 126, "symmetry": "B1u (∥ c)", "relative_intensity": 0, "raman_active": false, "kinetic_energy": "Se 58%, S 41%", "motion": "shifts SeS₃ groups"}, {"frequency_cm-1": 130, "symmetry": "B1g", "relative_intensity": null, "raman_active": true, "kinetic_energy": "S 99%", "motion": "turns SeS₃ groups"}, {"frequency_cm-1": 132, "symmetry": "B3g", "relative_intensity": null, "raman_active": true, "kinetic_energy": "S 100%", "motion": "turns SeS₃ groups"}, {"frequency_cm-1": 136, "symmetry": "B1g", "relative_intensity": null, "raman_active": true, "kinetic_energy": "S 95%", "motion": "turns SeS₃ groups"}, {"frequency_cm-1": 141, "symmetry": "B3u (∥ a)", "relative_intensity": 0, "raman_active": false, "kinetic_energy": "S 88%", "motion": "turns SeS₃ groups"}, {"frequency_cm-1": 141, "symmetry": "B2u (∥ b)", "relative_intensity": 16, "raman_active": false, "kinetic_energy": "S 91%", "motion": "turns SeS₃ groups"}, {"frequency_cm-1": 150, "symmetry": "Ag", "relative_intensity": null, "raman_active": true, "kinetic_energy": "S 90%", "motion": "turns SeS₃ groups"}, {"frequency_cm-1": 156, "symmetry": "B1u (∥ c)", "relative_intensity": 27, "raman_active": false, "kinetic_energy": "S 84%", "motion": "turns SeS₃ groups"}, {"frequency_cm-1": 163, "symmetry": "B2g", "relative_intensity": null, "raman_active": true, "kinetic_energy": "S 99%", "motion": "turns SeS₃ groups"}, {"frequency_cm-1": 185, "symmetry": "B2u (∥ b)", "relative_intensity": 0, "raman_active": false, "kinetic_energy": "S 95%", "motion": "bends SeS₃ groups"}, {"frequency_cm-1": 187, "symmetry": "Au", "relative_intensity": null, "raman_active": false, "kinetic_energy": "S 90%", "motion": "bends SeS₃ groups"}, {"frequency_cm-1": 193, "symmetry": "B3g", "relative_intensity": null, "raman_active": true, "kinetic_energy": "S 90%", "motion": "bends SeS₃ groups"}, {"frequency_cm-1": 194, "symmetry": "B1g", "relative_intensity": null, "raman_active": true, "kinetic_energy": "S 95%", "motion": "bends SeS₃ groups"}, {"frequency_cm-1": 196, "symmetry": "B1u (∥ c)", "relative_intensity": 3, "raman_active": false, "kinetic_energy": "S 92%", "motion": "bends SeS₃ groups"}, {"frequency_cm-1": 202, "symmetry": "Ag", "relative_intensity": null, "raman_active": true, "kinetic_energy": "S 89%", "motion": "bends SeS₃ groups"}, {"frequency_cm-1": 211, "symmetry": "B2g", "relative_intensity": null, "raman_active": true, "kinetic_energy": "S 93%", "motion": "bends SeS₃ groups"}, {"frequency_cm-1": 214, "symmetry": "B3u (∥ a)", "relative_intensity": 0, "raman_active": false, "kinetic_energy": "S 89%", "motion": "bends SeS₃ groups"}, {"frequency_cm-1": 218, "symmetry": "Ag", "relative_intensity": null, "raman_active": true, "kinetic_energy": "S 71%, Se 29%", "motion": "bends SeS₃ groups"}, {"frequency_cm-1": 224, "symmetry": "B3u (∥ a)", "relative_intensity": 63, "raman_active": false, "kinetic_energy": "S 70%, Se 27%", "motion": "bends SeS₃ groups"}, {"frequency_cm-1": 241, "symmetry": "B1u (∥ c)", "relative_intensity": 0, "raman_active": false, "kinetic_energy": "S 78%, Se 22%", "motion": "bends SeS₃ groups"}, {"frequency_cm-1": 244, "symmetry": "B2g", "relative_intensity": null, "raman_active": true, "kinetic_energy": "S 77%, Se 21%", "motion": "bends SeS₃ groups"}, {"frequency_cm-1": 336, "symmetry": "Au", "relative_intensity": null, "raman_active": false, "kinetic_energy": "S 68%, Se 32%", "motion": "stretches Se–S antisymmetrically"}, {"frequency_cm-1": 344, "symmetry": "B3g", "relative_intensity": null, "raman_active": true, "kinetic_energy": "S 66%, Se 34%", "motion": "stretches Se–S antisymmetrically"}, {"frequency_cm-1": 349, "symmetry": "Ag", "relative_intensity": null, "raman_active": true, "kinetic_energy": "S 67%, Se 33%", "motion": "stretches Se–S antisymmetrically"}, {"frequency_cm-1": 351, "symmetry": "B1g", "relative_intensity": null, "raman_active": true, "kinetic_energy": "S 64%, Se 36%", "motion": "stretches Se–S antisymmetrically"}, {"frequency_cm-1": 352, "symmetry": "B2u (∥ b)", "relative_intensity": 100, "raman_active": false, "kinetic_energy": "S 62%, Se 38%", "motion": "stretches Se–S antisymmetrically"}, {"frequency_cm-1": 353, "symmetry": "B3u (∥ a)", "relative_intensity": 0, "raman_active": false, "kinetic_energy": "S 72%, Se 27%", "motion": "stretches Se–S antisymmetrically"}, {"frequency_cm-1": 353, "symmetry": "B1u (∥ c)", "relative_intensity": 87, "raman_active": false, "kinetic_energy": "S 63%, Se 37%", "motion": "stretches Se–S antisymmetrically"}, {"frequency_cm-1": 375, "symmetry": "B2g", "relative_intensity": null, "raman_active": true, "kinetic_energy": "S 68%, Se 32%", "motion": "stretches Se–S antisymmetrically"}, {"frequency_cm-1": 380, "symmetry": "B3u (∥ a)", "relative_intensity": 14, "raman_active": false, "kinetic_energy": "S 85%", "motion": "stretches Se–S symmetrically"}, {"frequency_cm-1": 383, "symmetry": "Ag", "relative_intensity": null, "raman_active": true, "kinetic_energy": "S 87%", "motion": "stretches Se–S symmetrically"}, {"frequency_cm-1": 385, "symmetry": "B2g", "relative_intensity": null, "raman_active": true, "kinetic_energy": "S 77%, Se 23%", "motion": "stretches Se–S symmetrically"}, {"frequency_cm-1": 388, "symmetry": "B1u (∥ c)", "relative_intensity": 0, "raman_active": false, "kinetic_energy": "S 80%, Se 20%", "motion": "stretches Se–S symmetrically"}]}, "structure": {"cell": {"a": 7.197, "b": 6.701, "c": 10.93}, "sites": [["Ba", "4c", 0.2473, 0.25, 0.0846], ["Se", "4c", 0.0056, 0.25, 0.7453], ["S", "4c", 0.142, 0.25, 0.5646], ["S", "8d", 0.1323, 0.5084, 0.8382]], "relaxed_in": "r²SCAN+rVV10", "starting_structure": "a calculated one from the Alexandria database"}, "ground_state": {"method": "r²SCAN+rVV10", "program": "dft", "energy_above_hull_meV_per_atom": 35, "magnetic_order": "none"}, "notes_on_the_results": {"notes": ["The second strongest line, at 353 cm⁻¹, is 87% as strong as the strongest, so a small error could make them change places.", "The Born charges, as means over directions and each element's atoms, are 2.80 for Ba, 2.14 for Se and −1.65 for S. A line's dipole needn't follow from the mean Born charges, since their principal values run from −2.47 to −0.94 for S."]}, "run_times": {"this_property": ["r²SCAN+rVV10 finite-difference Γ-point phonons with their ground state (20 atoms, 36 k-points): 2.0 min on 16 vCPUs (AMD EPYC).", "r²SCAN DFPT permittivity and Born charges with their ground state (20 atoms, 36 k-points, further k-points of its own for the field's response): 64 s on 16 vCPUs (AMD EPYC).", "Together these used 49 vCPU-minutes."]}}